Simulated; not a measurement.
{"formula": "BeGa2S4", "space_group": "I-42m", "property": "orbital make-up of the electronic states", "method": {"name": "r²SCAN, with Löwdin's projections of the states", "program": "our DFT code", "known_error": "In our tests on 61 crystals, our DFT code and VASP agreed within 0.05 eV on a centre and 1 point on a share nine times in ten, but another choice of orbitals often changes a share by 10 to 60% of itself, and typically moves a centre by 0.1 eV, or by 0.3 for an early metal's d and 0.7 for a metal's p."}, "notes": ["Our DFT code projects the states on free atoms' orbitals, made orthogonal by Löwdin's method, and our own script averages over energy, so counts and shares are approximate.", "A shell's centre is the mean energy of the middle 80% of its filled states, over all its element's atoms, and its marks are the means around their 10% and 90% points. Its count includes its share of the bonds, so a formally empty shell has one too.", "Energies are from the valence-band top, and states are counted down to −17 eV. A shell may have gaps between its marks, so its centre is a mean and needn't be a level. Weight in a distant band can pull a mark far out, and the centre too.", "The shares of the highest filled and the lowest empty state are means over any states that are degenerate with them. Those within 0.3 eV can differ, since a flatter band nearby can outweigh that state.", "The rest of the states lies in shells that aren't named, such as most elements' outer s, or in no orbital, as between the atoms.", "The remaining notes are on the crystal's structure and ground state.", "The gap in r²SCAN is typically 20 to 30% too narrow, by our tests."], "structure": {"cell": {"a": 5.174, "c": 10.086}, "sites": [["Be", "2a", 0, 0, 0], ["Ga", "4d", 0, 0.5, 0.25], ["S", "8i", 0.2428, 0.2428, 0.114]], "relaxed_in": "r²SCAN", "starting_structure": "a calculated one, made by putting other elements into a structure from the Materials Project or the Crystallography Open Database and relaxing it with the learned potential PET-OMat"}, "values": {"filled_shells": {"Ga 4s": {"electrons_per_atom": 0.9, "centre_eV": -7.13, "lower_mark_eV": -13.1, "upper_mark_eV": -4.0}, "Ga 4p": {"electrons_per_atom": 1.6, "centre_eV": null, "lower_mark_eV": null, "upper_mark_eV": -1.7}, "S 3p": {"electrons_per_atom": 4.5, "centre_eV": -2.38, "lower_mark_eV": -5.4, "upper_mark_eV": -0.4}}, "shares_within_0.3_eV_of_the_valence_band_top_percent": {"S 3p": 94, "Ga 4p": 2, "the rest": 4}, "shares_within_0.3_eV_of_the_conduction_band_bottom_percent": {"Ga 4s": 44, "S 3p": 22, "Ga 4p": 7, "the rest": 28}, "shares_of_the_highest_filled_state_percent": {"S 3p": 96, "Ga 4p": 1, "the rest": 3}, "shares_of_the_lowest_empty_state_percent": {"Ga 4s": 48, "S 3p": 23, "the rest": 29}}, "ground_state": {"method": "r²SCAN", "program": "our DFT code", "energy_above_hull_meV_per_atom": 0, "magnetic_order": "none"}, "notes_on_the_results": {"notes": ["Part of Ga 4p lies far down, among the s bands, which pull its lower mark down to −12.7 eV, and can pull its centre too, which comes out at −5.60 eV, so neither is given as a value."]}, "run_times": {"this_property": ["Our DFT code, r²SCAN single point with density of states (7 atoms, 6×6×6 k-mesh, 12×12×12 k-mesh for the density of states): 6 s on 16 vCPUs (AMD EPYC)."]}}